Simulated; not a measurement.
{"formula": "Cr3GaN", "space_group": "P-4m2", "property": "surface energy and work function", "of": {"face": "(0 0 1)", "terminations": ["Cr, with N at 0.22 Å beneath it as cut", "CrGa, with Cr at 1.76 Å beneath it as cut"]}, "method": {"name": "r²SCAN on a slab", "program": "dft", "known_error": "In our r²SCAN tests on four faces of Fe and Ni, work functions were 0.25 to 1.0 eV too low, and Fe's mean surface energy matched measurement; other magnets' are untested."}, "notes": ["The slab was started in the crystal's magnetic order, and no other was tried at the face.", "The surface stress is rough: in our test on one face of a metal, it went from 0.8 to 1.9 N/m with the mesh and the thickness.", "The moments are sizes, for each element's outermost atoms, however deep those lie. Each is within a sphere whose radius is about 0.4 of its atom's shortest bond, so a change in that bond at the face changes the value by that alone.", "The cut breaks 25.3 Cr–Cr (2.66 to 2.97 Å), 25.3 Cr–Ga (2.66 to 2.97 Å) and 6.3 Cr–N (1.98 Å) bonds per nm², for the two new faces together.", "The slab's two sides differ, so its energy and stress are their means, and any pair of numbers is in the order of the terminations.", "The slab is bare and stoichiometric. A learned potential (PET-OMat) chose its cut and starting positions, from which r²SCAN relaxed it, with its middle held. A reconstruction may have been missed, and no other thickness was tried.", "The remaining notes are on the crystal's structure and ground state.", "A non-collinear magnetic order, of which none was calculated, may be lower.", "r²SCAN can give a metal moments that are too large, or that the real one lacks, and can choose the wrong order."], "values": {"mean_surface_energy_J_per_m2": 1.56, "work_function_eV": [4.2, 4.22], "mean_tensile_surface_stress_averaged_over_directions_N_per_m": 2.4, "outer_atoms_move_out_from_slab_middle_A": [{"Cr": -0.24}, {"Cr": 0.04, "Ga": -0.01}], "moment_within_spheres_of_topmost_atoms_μB": [{"Cr": 2.68}, {"Cr": 2.89}], "their_moment_within_spheres_in_the_crystal_μB": [{"Cr": 2.4}, {"Cr": 2.43}]}, "structure": {"cell": {"a": 3.977, "c": 3.963}, "sites": [["Cr", "1a", 0, 0, 0], ["Cr", "2g", 0, 0.5, 0.4449], ["Ga", "1b", 0.5, 0.5, 0], ["N", "1d", 0, 0, 0.5]], "relaxed_in": "r²SCAN", "starting_structure": "a calculated one from the Materials Project", "slab": {"atoms": 20, "thickness_A": 15.9, "surface_cell": {"a": 3.98, "b": 3.98, "gamma": 90.0}}}, "ground_state": {"method": "r²SCAN", "program": "dft", "energy_above_hull_meV_per_atom": 45, "magnetic_order": "antiferromagnetic"}, "notes_on_the_results": {"notes": ["The remaining notes are on the crystal's structure and ground state.", "The crystal's relaxation began in space group Pm-3m with 5 atoms in the primitive cell, and didn't keep that symmetry."]}, "run_times": {"this_property": ["The learned potential PET-OMat, first guess at the structure, which DFT may not use (10 atoms): 8 s on 4 vCPUs (AMD EPYC).", "The learned potential PET-OMat, screening and relaxations of candidate slabs, 3 runs (at most 96 atoms): from 50 s (1 face) to 3.4 min (12 faces) on 16 vCPUs, summing to 5.2 min.", "r²SCAN relaxation in a fixed cell, 4 runs (spin-polarised, cell with vacuum): from 62 s (30 atoms, 50 k-points, 7 steps) to 5.7 min (40 atoms, 35 k-points, 12 steps) on 16 vCPUs (AMD EPYC), summing to 9.9 min.", "r²SCAN single point, 7 runs (spin-polarised): from 19 s (10 atoms, 1,764 k-points) to 2.9 min (40 atoms, 70 k-points, cell with vacuum) on 16 vCPUs (AMD EPYC), summing to 8.8 min.", "Together these used 6.4 vCPU-hours.", "These runs were for 4 cuts of its faces together."]}}